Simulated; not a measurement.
{"formula": "Ca2PdCu", "space_group": "Fm-3m", "property": "optical response and colour of a metal", "method": {"name": "r²SCAN", "program": "dft", "known_error": "In our tests on 21 metals, its reflectance near 633 nm missed the measured one by 4 percentage points in the median, but by 19 to 28 in copper, TiN and AuAl₂, and in an earlier test by 38 in VN."}, "notes": ["The spectrum is that of independent particles, without local fields or spin–orbit coupling. The free electrons' damping isn't calculated, but taken as 0.1 eV. The transitions between bands are smeared by 0.1 eV, and their lifetimes, which would smooth peaks and dips, are left out.", "A reflectance is a flat surface's at normal incidence, and the colour is that of its mirror reflection in daylight. They and ε are means over polarisations. The film is free-standing and has that mean ε, and the sunlight is AM1.5G. The sphere is far smaller than the wavelength, and a value for a range is a mean over photon energy.", "r²SCAN puts the filled d bands of Cu too high, so any transitions from them begin too low, in a true metal by some tenths of an eV.", "The lowest plasmon is taken as the first energy at which ε₁ rises through zero with an ε₂ under 2, or under 5 if that zero is sharp. The strongest peak of energy loss can lie far higher."], "caution": "The crystal's structure or ground state is in some doubt; see the notes after the results.", "values": {"unscreened_plasma_energy_of_free_electrons_eV": 5.75, "lowest_plasmon_eV": 5.34, "interband_onset_eV": null, "reflectance_percent": {"450 nm": 50, "550 nm": 68, "633 nm": 76, "650 nm": 77}, "permittivity_at_633_nm": {"ε1": -13, "ε2": 8.1}, "interband_ε2": {"0.5 eV": 6.1, "0.75 eV": 10, "1 eV": 14, "1.25 eV": 28, "1.5 eV": 28, "2 eV": 7.0, "3 eV": 4.6, "5 eV": 4.0}, "plasmonic_quality_−ε1/ε2_at_633_nm": 1.6, "colour_CIELAB": {"L*": 86, "a*": 2, "b*": 15, "C*": 16}, "sunlight_absorbed_by_an_opaque_piece_percent": 32, "daylight_through_a_10_nm_film_percent": 49, "absorption_of_a_small_sphere_in_water_um2_per_um3": {"400 to 700 nm": 39, "700 to 1350 nm": 5.0}, "mean_interband_ε2_from_800_to_2500_nm": 18}, "structure": {"cell": {"a": 7.042}, "sites": [["Ca", "8c", 0.25, 0.25, 0.25], ["Pd", "4a", 0, 0, 0], ["Cu", "4b", 0.5, 0.5, 0.5]], "relaxed_in": "r²SCAN", "starting_structure": "a calculated one from the Alexandria database"}, "ground_state": {"method": "r²SCAN", "program": "dft", "energy_above_hull_meV_per_atom": 93, "magnetic_order": "none"}, "notes_on_the_results": {"notes": ["The mean ε₁ first rises through zero at 4.45 eV, but with an ε₂ of 3.2 that is too damped to count as a plasmon. With such a loss a zero counts only if its width is under a fifth of its energy, and this one's width is 2.11 eV. The lowest zero that is sharp, or has little loss, is the plasmon at 5.34 eV.", "Up to 8 eV, the mean ε₂ of the transitions between bands has local peaks of 33 at 1.4 eV, 4.2 at 5.0 eV and 5.0 at 6.1 eV. It is already over 1 at 0.3 eV, the lowest energy that is looked at, so no onset is given. A clear window, in which it stays under 1 just above the plasmon, is looked for only where the plasmon lies under 5 eV.", "Between 0.5 and 5 eV, a small sphere of it in water absorbs with its most prominent peak at 3.86 eV, where its cross-section for each volume is 83 μm² per μm³ and ε is −1.4 + 3.8i. The sphere's plasmon needs ε₁ near −3.5 and a small ε₂.", "The remaining notes are on the crystal's structure and ground state.", "Another structure of this formula, one from OQMD in space group P2_1/m, lies 85 meV per atom below the crystal."]}, "run_times": {"this_property": ["r²SCAN single point with independent-particle optics (4 atoms, 9×9×9 k-mesh, 71 bands, k·p interpolation between the k-points): 30 s on 4 vCPUs (Intel Xeon)."]}}